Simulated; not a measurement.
{"formula": "YMgCuAu", "space_group": "F-43m", "property": "plasma frequency and Fermi velocity", "method": {"name": "r²SCAN", "program": "The DFT code and BoltzTraP2 26.3.1", "known_error": "In our tests on 28 metals, its plasma frequencies missed the measured ones by 13% in the median and were mostly too high, most of all in the magnets Fe and FeSn, at 1.7 and 2.6 times the measured."}, "notes": ["BoltzTraP2 interpolated the bands from 220 irreducible k-points. The sums over the Fermi surface are at 300 K, without spin–orbit coupling. The plasma frequency is Drude's, unscreened. All electrons are taken to have one mean free path λ, which isn't calculated. Correlations that make electrons heavier are left out."], "structure": {"cell": {"a": 6.77}, "sites": [["Y", "4a", 0, 0, 0], ["Mg", "4b", 0.5, 0.5, 0.5], ["Cu", "4c", 0.25, 0.25, 0.25], ["Au", "4d", 0.75, 0.75, 0.75]], "relaxed_in": "r²SCAN", "starting_structure": "a calculated one from the Alexandria database"}, "values": {"plasma_frequency_eV": 5.95, "rms_fermi_velocity_1e5_m_per_s": 6.9, "resistivity_times_mean_free_path_1e-16_ohm_m2": 10.0}, "ground_state": {"method": "r²SCAN", "program": "dft", "energy_above_hull_meV_per_atom": 74, "magnetic_order": "none"}, "notes_on_the_results": {"notes": ["On their own k-mesh, these sums have 0.55 states per eV and atom at the Fermi level."]}, "run_times": {"this_property": ["r²SCAN single point with band energies, 5 runs (4 atoms, 8×8×8 k-mesh): from 7 s (bands at 45 k-points) to 19 s (bands at 320 k-points) on 4 vCPUs (AMD EPYC), summing to 62 s.", "BoltzTraP2, band interpolation and Boltzmann transport, 3 runs (4 atoms, 4 bands): from 13 s (45 irreducible k-points) to 14 s (220 irreducible k-points) on 4 vCPUs (AMD EPYC), summing to 41 s.", "Together these used 6.9 vCPU-minutes."]}}